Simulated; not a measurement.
{"material": "amorphous Ti₁O₁.₇₁N₀.₁₉ on Ge₇Sn", "family": "amorphous insulators on silicon, germanium and other cubic channels", "design": {"channel": "Ge7Sn", "host": "Ti", "guest": null, "share": 0.5, "nitrogen": 0.1}, "what": "band alignment of amorphous Ti₁O₁.₇₁N₀.₁₉ and Ge₇Sn(001), as the mean of 10 stacks", "method": "A stack is periodic, with two abrupt interfaces on Ge₇Sn(001), and has no native oxide, interlayer or hydrogen. No fixed charge is added. The insulator has just enough extra anions to take the electrons of the faces' cut bonds. The channel is an unstrained, ordered cell of eight atoms, and not a random alloy. The insulator was melted and quenched between the faces by the learned potential PET-MAD, with every mass set to 25 u, under restraints that keep the channel whole, its back bonds free of anions, the anions apart and the film unpolarised. Then r²SCAN relaxed it for up to about eight steps at one k-point, with the channel's inner planes held, and lined up the two sides by the potentials at their atoms. The insulator's edges are medians over 6 cells of the glass alone, which PET-MAD quenched and r²SCAN relaxed. They are from PBE0 with 1/ε∞ of exact exchange, in one snapshot of PET-MAD's zero-point and 300 K vibrations. The channel's edges are HSE06's at r²SCAN's lattice, with the valence edge raised as spin–orbit coupling raises r²SCAN's. The code is our DFT code, but for the channel's lattice and spin–orbit shift and the glass's ε∞, which are VASP's. VASP is version 6.6.1, in our patched build r9 for the channel, and our patched build r10 for the permittivity. Stacks and cells of the glass are tested by their structures, with limits of our own, and those that fail are left out of the means. A stack fails if no chain of bonds leads through its insulator, if it holds a molecule of N₂, or if it partly crystallised. A cell of the glass fails for either of the last two reasons, and also counts as partly crystallised if neighbouring cations' bond-order vectors q₆ overlap by over 0.5 on average. One with a bond between two anions is also run in r²SCAN on 2×2×2 k-points, and fails unless it has a gap of at least 0.5 eV there. Any that fail several tests are counted under only one. The method's own check against measurements was made without these tests. In 4 of the 6 cells of the glass that count, the conduction edge passes over a different number of empty levels in the snapshot than at rest, so its shift with the vibrations is partly a change of level. PET-MAD gives forces in two ways, as the gradient of its energy and by a quicker direct prediction, which needn't agree with it. The glass alone was quenched with the gradient. The stacks, and the glasses in the method's own check against measurements, were quenched with the direct forces. On average, the middles of the stacks' films are 99% as dense as the glass. In 2 of the 10 stacks that count, the potential bends inside the channel as if that had lost electrons to the film. The optical permittivity is from r²SCAN in VASP.", "check_against_measurements": {"summary": "This method failed its check, against internal photoemission from one group on 12 channels and photoemission from seven groups on silicon. Between channels, a change in the insulator's conduction edge over the channel's valence edge was 0.68 eV off (root mean square), where 0.5 was allowed and predicting no change gives 0.70. A change of insulator was 0.69 eV off for electrons, against 0.64, and 0.87 for holes, against 0.92. Without silica, both were about twice as far off as predicting no change. Against internal photoemission, the conduction edges of insulators other than silica lay 0.5 eV too low on silicon, on average, and 0.5 eV too high on germanium. Barriers for holes were 0.7 eV too high on average, and Al₂O₃'s and HfO₂'s on silicon 0.9 to 2.3 eV too high. Nine of the alloy channels weren't compared, SiGe among them. The channel's gap, which the barrier for electrons subtracts, is unchecked, as are the density, the permittivity and the bonds.", "properties": {}}, "caveats": ["The potential feels no long-range field, and it sets where the ions near the interface end up, and so the interface's dipole. Melting eight pairs again in r²SCAN moved their mean barriers by up to 0.7 eV, and the standard errors leave that out.", "A stack has a gap if r²SCAN gives it over 0.3 eV at its one k-point. The others are averaged in, and the mean is unsound if they are the majority.", "By our own rule, a cell is partly crystallised if its cations' strongest Bragg peak is over half a perfect crystal's. Glassy ones have 0.15 to 0.4 of it, and some lie between.", "The hybrid's gaps of these glasses can miss those of real films by about 2 eV either way. Silica's is 9.9 eV against a measured 8.9 (Afanas'ev and Stesmans, 2000)."], "caution": "Some of these results are doubtful; see the notes after them.", "percent_of_stacks_with_a_gap": 80.0, "channel_gap_ev": 0.019, "values": {"electron_barrier_ev": 1.462, "hole_barrier_ev": 2.664, "insulator_gap_ev": 4.146, "density_g_cm3": 3.338, "optical_permittivity": 4.99}, "standard_errors_of_sampling": {"electron_barrier_ev": 0.106, "hole_barrier_ev": 0.13, "insulator_gap_ev": 0.083, "density_g_cm3": 0.057, "optical_permittivity": 0.105}, "standard_deviation_between_stacks_ev": 0.315, "with_the_glass_edges_from": {"r2scan": {"electron_barrier_ev": 0.815, "hole_barrier_ev": 2.065}, "hse06": {"electron_barrier_ev": 1.316, "hole_barrier_ev": 2.571}, "dielectric_dependent_pbe0_at_rest": {"electron_barrier_ev": 1.511, "hole_barrier_ev": 2.699}}, "tests_of_the_structures": {"stacks": {"calculated": 10, "passed": 10}, "cells_of_the_glass": {"calculated": 6, "passed": 6}}, "definitions": "The barrier for holes is the channel's valence edge less the insulator's, and that for electrons is the insulator's conduction edge less the channel's. By our own rule, the glass's valence edge passes over one filled level for every 20 anions, which in oxides usually puts it 0.2 to 0.7 eV under the highest, and with nitrogen can put it further. Its conduction edge passes over up to as many empty levels that are spread over fewer than ten atoms.", "notes_on_the_results": {"caveats": ["The channel has next to no gap in this calculation, and any that the real one has would lower the barrier for electrons."]}, "run_times": ["r²SCAN and HSE06 on the channel's crystal in our DFT code (8 atoms): 55 s on 16 vCPUs (Intel Xeon).", "melt and quench of the insulator on the channel with PET-MAD, 10 runs (237 atoms): 1,225 to 3,063 s each on 16 vCPUs (AMD EPYC).", "r²SCAN relaxation of the stack in our DFT code, 10 runs (237 atoms): 334 to 935 s each on 16 vCPUs (AMD EPYC, Intel Xeon).", "melt, quench and vibrations of the glass with PET-MAD, on its energy's gradient, 6 runs (105 atoms): 2,239 to 2,509 s each on 4 vCPUs (AMD EPYC).", "r²SCAN relaxation of the glass in our DFT code, 6 runs (105 atoms): 143 to 423 s each on 16 vCPUs (AMD EPYC).", "levels of the glass in our DFT code, once with HSE06 and twice with dielectric-dependent PBE0, 6 runs (105 atoms): 266 to 446 s each on 16 vCPUs (AMD EPYC, Intel Xeon)."]}